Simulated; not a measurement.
{"formula": "Ba2IrCuGa6", "space_group": "R-3m", "property": "Bader charges", "method": {"name": "r²SCAN, with Bader's analysis of the density", "program": "our DFT code", "known_error": "In our tests on over 100 crystals, our DFT code's and VASP's mean charges of an element differed by 0.01 e in the median, and by about 0.3 e at most, in perchlorates, where our DFT code's match a calculation with all the electrons."}, "notes": ["A Bader charge is not an oxidation state: in a salt it's usually smaller, and in an alloy it also counts how the atoms share the space.", "Our own script averages the atoms' charges, and gives any maximum of the density on a bond between two like atoms of a non-metal or metalloid to those atoms.", "Electrons between the atoms, as in an electride, count as an atom's unless the density has a maximum there.", "The values leave out spin–orbit coupling."], "values": {"mean_charges_e": {"Ba": 1.22, "Ir": -1.34, "Cu": -0.47, "Ga": -0.11}, "mean_basin_volumes_Å3": {"Ba": 27.7, "Ir": 25.1, "Cu": 18.8, "Ga": 20.2}}, "structure": {"cell": {"a": 6.583, "c": 17.648}, "sites": [["Ba", "6c", 0, 0, 0.2059], ["Ir", "3a", 0, 0, 0], ["Cu", "3b", 0, 0, 0.5], ["Ga", "18h", 0.1329, 0.8671, 0.614]], "relaxed_in": "r²SCAN", "starting_structure": "a calculated one from the Alexandria database"}, "ground_state": {"method": "r²SCAN", "program": "our DFT code", "energy_above_hull_meV_per_atom": 64, "magnetic_order": "none"}, "notes_on_the_results": {"notes": ["The remaining notes are on the crystal's structure and ground state.", "The crystal's relaxation began in space group C2/m with 10 atoms in the primitive cell, and ended within 0.03 Å of the higher symmetry of space group R-3m."]}, "run_times": {"this_property": ["Our DFT code, r²SCAN single point with Bader charges (10 atoms, 400 k-points): 20 s on 16 vCPUs (AMD EPYC)."]}}